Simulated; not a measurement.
{"material": "YPd₃ on 6H-SiC(0001)", "family": "contacts to silicon carbide", "design": {"semiconductor": "6H-SiC", "face": "(0001)", "contact": "YPd3"}, "name": "YPd₃ on 6H-SiC(0001)", "semiconductor": "6H-SiC", "semiconductor_face": "(0001)", "contact": "YPd3", "contact_structure": "relaxed from COD 1522384", "contact_space_group": "Pm-3m", "spin": "none, so any magnetic order is left out", "terminating_element": null, "segregated_element": null, "method": "Periodic cells of alternating semiconductor and contact, each with two interfaces and its own orientation of the contact, which takes the strain. The learned potential PET-MAD chose each cell's endings and arrangement. Our DFT code then relaxed all but the semiconductor's middle in r²SCAN (PAW, 480 eV). A barrier joins r²SCAN's Fermi level to the bulk's HSE06 band edges through the electrostatic potential in that middle, with spin–orbit coupling in the valence edge. It is the named face's, and the interface energy is the mean of that face's and the opposite one's. The interface energy is against the bulk semiconductor and the strained contact, whose strain energy is the learned potential's, at the chemical potentials given, which are in the middle of any range that is left free, and against the pure element for any added atoms. That with no reservoir has each cell at the potentials that favour it least, of those that the two crystals allow. A relaxation has settled once its forces are under 0.12 eV/Å and the next step promises under 0.03 eV, or once they are under 0.35 eV/Å and two steps have gained under 0.03 eV.", "check_against_measurements": {"summary": "This method failed its comparison with measurements on such contacts. Against 8 published barriers of cleanly laid or reacted contacts on bare 6H-SiC, it was 0.39 eV off (root mean square), and 0.18 eV too high on average. Seven more, on oxygen-covered 3C-SiC, were 0.71 eV too low. Over all 15, the difference between two contacts was 0.51 eV off, which is worse than the 0.41 eV of predicting none, and had the right sign in only 12 of 23 pairs that differ by 0.2 eV or more. Most compounds, and interface energies, are unchecked. The calculated gaps are 0.11 to 0.14 eV under the measured ones in Hara's thesis (Kyoto University). So these values are this method's, and aren't known to be a real contact's.", "properties": {}}, "notes": ["with one cell, the barrier is that of the arrangement found, and another search could give a different one", "on this polar face the barrier is rough, as the potential's slope in the semiconductor's middle is followed in a straight line to the face", "every interface is clean and at 0 K; the search lets the outer 3 to 4 Å of each crystal mix, which for a reactive metal can take up most or all of the contact, as that may be only 11 Å thick", "the search is short and can miss the lowest arrangement, and the barriers have no image lowering or band bending", "the k-mesh is shifted to leave out the zone's centre, so states at a band's very edge aren't sampled; a negative barrier means that the Fermi level lies in the band, and its size is rough", "VASP supplied the band edges' small steps from the k-mesh to the true extrema, and the spin–orbit shift", "the search could add or remove outer atoms, so the element that meets the contact needn't be the one that usually ends this face"], "electron_barrier_eV": 1.34, "hole_barrier_eV": 1.57, "hse06_band_gap_eV": 2.91, "interface_energy_J_per_m2": 1.34, "interface_energy_with_no_reservoir_J_per_m2": 2.95, "values_are": "means over the cells", "cells_without_a_result": 0, "barrier_standard_error_eV": 0.27, "barrier_standard_error_is": "from the 0.27 eV by which such a contact's cells usually scatter", "chemical_potentials_against_the_elements_eV": {"Si": -0.36, "C": -0.36, "Y": -1.81, "Pd": -0.6}, "cells": [{"contact_face": "(111)", "contact_strains_percent": [6.3, 6.3], "area_angstrom2": 32.8, "formula": "C32Pd20Si37Y4", "electron_barrier_eV": 1.34, "hole_barrier_eV": 1.57, "interface_energy_J_per_m2": 1.34, "rough_electron_barrier_at_the_opposite_face_eV": 0.53, "k_mesh": [6, 6, 1], "largest_force_eV_per_angstrom": 0.101, "relaxation_settled": true, "thickest_mixed_layer_angstrom": 1.0, "contact_atoms": 24, "contact_atoms_over_3.6_angstrom_from_the_semiconductors": 12, "structure_from_the_learned_potential": {"lattice_angstrom": [[6.153, 0.0, 0.0], [-3.077, 5.329, 0.0], [-3.564, 2.079, 35.358]], "species": ["Y", "Pd", "Pd", "Pd", "Pd", "Pd", "Pd", "Pd", "Si", "Si", "Si", "Si", "C", "C", "C", "C", "Si", "Si", "Si", "Si", "C", "C", "C", "C", "Si", "Si", "Si", "Si", "C", "C", "C", "C", "Si", "Si", "Si", "Si", "C", "C", "C", "C", "Si", "Si", "Si", "Si", "C", "C", "C", "C", "Si", "Si", "Si", "Si", "C", "C", "C", "C", "Si", "Si", "Si", "Si", "C", "C", "C", "C", "Si", "Si", "Si", "Si", "C", "C", "C", "C", "Si", "Si", "Si", "Si", "Pd", "Pd", "Pd", "Pd", "Si", "Pd", "Y", "Pd", "Pd", "Pd", "Y", "Pd", "Pd", "Pd", "Y", "Pd", "Pd"], "cartesian_positions_angstrom": [[1.513, 4.451, -13.671], [0.049, 1.744, -13.484], [-1.541, 4.495, -13.49], [3.024, 1.747, -13.491], [1.542, 0.88, -11.232], [-0.048, 3.52, -11.222], [3.122, 3.521, -11.232], [4.613, 0.945, -11.221], [1.541, 4.437, -9.773], [3.049, 1.763, -9.723], [0.03, 1.756, -9.723], [-1.543, 4.463, -9.724], [1.538, 4.44, -7.884], [-1.539, 4.441, -7.862], [0.002, 1.775, -7.861], [3.075, 1.776, -7.861], [-1.539, 2.664, -7.23], [3.072, 5.326, -7.229], [3.079, -0.003, -7.23], [1.538, 2.668, -7.229], [-0.003, -0.001, -5.348], [4.614, 2.664, -5.348], [3.077, -0.001, -5.349], [1.537, 2.666, -5.348], [1.537, 4.441, -4.708], [3.076, 1.776, -4.71], [-1.539, 4.441, -4.71], [-0.001, 1.776, -4.71], [1.538, 4.441, -2.831], [3.077, 1.776, -2.831], [-1.538, 4.441, -2.831], [0.0, 1.776, -2.831], [0.0, 3.553, -2.204], [1.538, 0.888, -2.204], [3.077, 3.553, -2.204], [4.615, 0.888, -2.204], [0.0, 3.553, -0.317], [1.538, 0.888, -0.317], [3.077, 3.553, -0.317], [4.615, 0.888, -0.317], [0.0, 0.0, 0.314], [4.615, 2.664, 0.314], [3.077, 0.0, 0.314], [1.538, 2.664, 0.314], [0.0, 0.0, 2.206], [4.615, 2.664, 2.206], [3.077, 0.0, 2.206], [1.538, 2.664, 2.206], [0.0, 3.553, 2.831], [1.538, 0.888, 2.831], [3.077, 3.553, 2.831], [4.615, 0.888, 2.831], [0.0, 3.554, 4.719], [1.538, 0.889, 4.718], [3.077, 3.553, 4.722], [4.615, 0.889, 4.719], [1.537, 4.442, 5.347], [3.076, 1.775, 5.347], [-1.537, 4.443, 5.348], [0.0, 1.777, 5.345], [0.0, 1.778, 7.234], [3.077, 1.775, 7.238], [1.537, 4.444, 7.24], [-1.536, 4.445, 7.239], [1.539, 2.667, 7.859], [3.076, 5.33, 7.861], [4.614, 2.667, 7.859], [0.002, 5.33, 7.879], [4.608, 2.671, 9.752], [1.539, 2.664, 9.762], [3.076, 5.329, 9.766], [0.002, 5.331, 9.798], [-0.022, 1.791, 10.417], [1.54, 4.44, 10.433], [3.08, 1.786, 10.419], [-1.542, 4.438, 10.42], [0.786, 2.985, 12.481], [5.524, 0.529, 12.499], [3.184, 1.985, 12.76], [-1.646, 4.273, 12.764], [0.453, 5.088, 13.435], [2.471, 3.927, 14.854], [1.119, 1.154, 15.02], [4.233, 1.17, 15.201], [-0.414, 3.78, 15.206], [2.574, 0.312, 17.372], [4.001, 3.039, 17.315], [5.723, 0.338, 17.349], [1.05, 2.9, 17.351], [-0.554, 2.116, 19.563], [1.061, 4.735, 19.632], [2.627, 2.096, 19.599], [-2.023, 4.699, 19.598]]}, "structure_relaxed_in_r2scan": {"lattice_angstrom": [[6.153, 0.0, 0.0], [-3.077, 5.329, 0.0], [-3.562, 2.08, 35.357]], "species": ["Y", "Pd", "Pd", "Pd", "Pd", "Pd", "Pd", "Pd", "Si", "Si", "Si", "Si", "C", "C", "C", "C", "Si", "Si", "Si", "Si", "C", "C", "C", "C", "Si", "Si", "Si", "Si", "C", "C", "C", "C", "Si", "Si", "Si", "Si", "C", "C", "C", "C", "Si", "Si", "Si", "Si", "C", "C", "C", "C", "Si", "Si", "Si", "Si", "C", "C", "C", "C", "Si", "Si", "Si", "Si", "C", "C", "C", "C", "Si", "Si", "Si", "Si", "C", "C", "C", "C", "Si", "Si", "Si", "Si", "Pd", "Pd", "Pd", "Pd", "Si", "Pd", "Y", "Pd", "Pd", "Pd", "Y", "Pd", "Pd", "Pd", "Y", "Pd", "Pd"], "cartesian_positions_angstrom": [[1.514, 4.452, -13.681], [0.042, 1.75, -13.513], [-1.547, 4.489, -13.508], [3.029, 1.756, -13.508], [1.533, 0.89, -11.197], [-0.03, 3.534, -11.244], [3.097, 3.539, -11.234], [4.615, 0.92, -11.243], [1.53, 4.443, -9.777], [3.085, 1.778, -9.734], [-0.012, 1.782, -9.733], [-1.537, 4.431, -9.734], [1.538, 4.44, -7.884], [-1.539, 4.442, -7.861], [0.002, 1.774, -7.86], [3.074, 1.774, -7.861], [-1.539, 2.664, -7.235], [3.074, 5.326, -7.237], [3.079, -0.002, -7.237], [1.538, 2.667, -7.237], [-0.001, -0.002, -5.345], [4.615, 2.664, -5.343], [3.079, -0.002, -5.345], [1.539, 2.665, -5.345], [1.539, 4.44, -4.715], [3.077, 1.775, -4.717], [-1.538, 4.44, -4.717], [0.001, 1.775, -4.717], [1.538, 4.441, -2.831], [3.077, 1.776, -2.831], [-1.538, 4.441, -2.831], [0.0, 1.776, -2.831], [0.0, 3.553, -2.204], [1.538, 0.888, -2.204], [3.077, 3.553, -2.204], [4.615, 0.888, -2.204], [0.0, 3.553, -0.317], [1.538, 0.888, -0.317], [3.077, 3.553, -0.317], [4.615, 0.888, -0.317], [0.0, 0.0, 0.314], [4.615, 2.664, 0.314], [3.077, 0.0, 0.314], [1.538, 2.664, 0.314], [0.0, 0.0, 2.206], [4.615, 2.664, 2.206], [3.077, 0.0, 2.206], [1.538, 2.664, 2.206], [0.0, 3.553, 2.831], [1.538, 0.888, 2.831], [3.077, 3.553, 2.831], [4.615, 0.888, 2.831], [0.0, 3.552, 4.715], [1.538, 0.889, 4.714], [3.077, 3.553, 4.717], [4.616, 0.888, 4.714], [1.537, 4.442, 5.35], [3.077, 1.775, 5.349], [-1.537, 4.442, 5.35], [-0.0, 1.776, 5.349], [-0.002, 1.776, 7.233], [3.076, 1.774, 7.233], [1.534, 4.443, 7.236], [-1.537, 4.443, 7.234], [1.537, 2.664, 7.864], [3.075, 5.328, 7.867], [4.612, 2.667, 7.871], [-0.002, 5.33, 7.889], [4.613, 2.666, 9.752], [1.547, 2.656, 9.76], [3.083, 5.32, 9.765], [0.001, 5.329, 9.793], [-0.02, 1.786, 10.423], [1.539, 4.434, 10.415], [3.088, 1.778, 10.44], [-1.533, 4.431, 10.442], [0.803, 2.996, 12.471], [5.536, 0.529, 12.499], [3.187, 1.995, 12.774], [-1.654, 4.265, 12.779], [0.443, 5.098, 13.422], [2.457, 3.935, 14.821], [1.115, 1.159, 14.987], [4.249, 1.194, 15.178], [-0.427, 3.753, 15.178], [2.59, 0.304, 17.32], [4.007, 3.038, 17.338], [5.724, 0.324, 17.312], [1.062, 2.908, 17.313], [-0.53, 2.104, 19.532], [1.066, 4.736, 19.634], [2.61, 2.074, 19.565], [-2.01, 4.729, 19.565]]}}], "notes_on_the_results": {"notes": ["the search could add or remove atoms at the chemical potentials given, as if from a reservoir, and the interface energy includes what that gained; had the two crystals been their only source, with pure elements left over, the same cells would give 2.95 J/m², or less if those elements reacted in turn"]}, "run_times": ["structure search with the learned potential PET-MAD (93 atoms): 440 s on 16 vCPUs (AMD EPYC).", "r²SCAN relaxation in our DFT code (93 atoms): 216 s on 16 vCPUs (Intel Xeon).", "r²SCAN single point in our DFT code (93 atoms): 196 s on 16 vCPUs (AMD EPYC)."]}